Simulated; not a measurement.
{"formula": "BaCaGa4O8", "space_group": "P-31m", "property": "refractive index and optical absorption", "method": {"name": "r²SCAN by independent particles, moved to HSE06's gap, without excitons, local fields, phonons or spin–orbit coupling", "program": "dft", "known_error": "In our tests on 54 crystals with direct gaps over 1.2 eV, it missed the refractive index measured below the gap by 3% on average, while Abbe numbers were about a quarter too high, and absorption near the edge was often only half the measured."}, "notes": ["The remaining notes are on the crystal's structure and ground state.", "The gap in r²SCAN is typically 20 to 30% too narrow, by our tests."], "structure": {"cell": {"a": 5.346, "c": 7.74}, "sites": [["Ba", "1a", 0, 0, 0], ["Ca", "1b", 0, 0, 0.5], ["Ga", "4h", "1/3", "2/3", 0.2363], ["O", "2c", "1/3", "2/3", 0], ["O", "6k", 0.3378, 0, 0.3039]], "relaxed_in": "r²SCAN", "starting_structure": "a calculated one from the Open Quantum Materials Database"}, "values": {"refractive_index_at_long_wavelengths": 1.79, "electronic_permittivity": 3.19, "refractive_index_at_589_nm": 1.81, "refractive_index_at_589_nm_by_polarisation": {"across c": 1.82, "along c": 1.8}, "birefringence_at_long_wavelengths": 0.02, "birefringence_at_589_nm": 0.022, "abbe_number": 42, "onset_of_direct_absorption_at_1_per_μm_eV": 4.65, "onset_above_band_gap_eV": 0.08, "onset_of_direct_absorption_at_10_per_μm_eV": 5.61, "direct_absorption_at_589_nm_per_μm": 0, "efficiency_of_an_ideal_solar_cell_0.5_μm_thick_by_direct_absorption_percent": 0.0}, "ground_state": {"method": "r²SCAN", "program": "dft", "energy_above_hull_meV_per_atom": 0, "magnetic_order": "none"}, "notes_on_the_results": {"notes": ["Every transition is moved up by 1.10 eV, which makes the least direct gap 4.58 eV, as in HSE06. That is also its band gap, to within 0.02 eV.", "The transition across r²SCAN's least direct gap, at Γ, is allowed: its Kane energy 2|p|²/m is 1.78 eV, as a mean over polarisations (2.7 across c and 0.00 along c). That is summed over the 2 transitions within about 0.03 eV of the lowest.", "Some polarisation reaches 1 per μm at 4.62 eV, and at 4.98 eV all of them do, a spread of 0.37 eV. By axis, it is first reached at 4.62 eV across c and 4.98 eV along c.", "Up to 12 eV, the mean ε₂, smoothed by 0.1 eV, has peaks of 3.1 at 8.2 eV and 3.0 at 10.2 eV.", "The onsets share the error of HSE06's gap. In our tests on crystals other than halides to which it gave 4 to 6 eV, HSE06 missed 14 measured band gaps by 0.4 eV on average, nearly always too narrow, and 28 edges of absorption by as much, either way."]}, "run_times": {"this_property": ["HSE06 single point with band energies (14 atoms, 24 k-points, bands at 1 k-point): 11 s on 16 vCPUs (AMD EPYC).", "r²SCAN single point with independent-particle optics (14 atoms, 81 k-points, 112 bands, k·p interpolation between the k-points): 42 s on 4 vCPUs (AMD EPYC).", "r²SCAN single point with independent-particle optics (14 atoms, 81 k-points, 1 k-point for the optics, 33 empty bands): 12 s on 4 vCPUs (AMD EPYC).", "Together these used 6.5 vCPU-minutes."]}}